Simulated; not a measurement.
{"step": "the O vacancy + H₂ → 2 H on its cations", "site": "a vacancy of O", "place": "6.6 Å into the amorphous InGaZn₄O₇ from interface 2, amorphous InGaZn₄O₇ over amorphous HfO₂", "stack": "amorphous HfO₂ on amorphous InGaZn₄O₇", "series": ["the reactions of one O vacancy (at O102, a vacancy of O) in a stack of amorphous HfO₂ on amorphous InGaZn₄O₇, by the reagent", "the step the O vacancy + H₂ → 2 H on its cations, at the O vacancy of amorphous InGaZn₄O₇ in a stack of amorphous HfO₂ on amorphous InGaZn₄O₇, by its depth at interface 2, amorphous InGaZn₄O₇ over amorphous HfO₂"], "model": "The clean cell has 263 atoms and is 11.0 × 11.0 Å in the plane. It repeats 14 Å of amorphous InGaZn₄O₇ and 12 Å of amorphous HfO₂, with no vacuum. The periodic stack has 14 Å of amorphous InGaZn₄O₇ and 12 Å of amorphous HfO₂, with two abrupt interfaces and no hydrogen. Both glasses were melted and quenched together, with walls to keep their cations from mixing, on the learned potential NEP89, and then annealed on the learned potential PET-MAD, while a restraint kept the layers from polarising along the normal. This one was chosen from 10 that r²SCAN relaxed, by their energies, gaps, built-in fields and odd coordinations. r²SCAN aged it by keeping whichever of 560 local disturbances lowered it, and relaxed its atoms and its period at a fixed area. It is one model of many possible local structures.", "method": "Plane-wave PAW DFT in our DFT code, with waves that fade out about a cutoff of 510 eV and end at 561, the one k-point (¼, ¼, ¼) and 0.01 eV of Gaussian smearing. A model of springs sketched routes for this step, with its possible partners and the sides from which they meet. A learned potential followed those, and proposed 3 routes. The meta-GGA r²SCAN took a single point at each one's top, and relaxed the ends of each, with all atoms free in a fixed lattice. It ran a climbing-image nudged elastic band of five inner images on 2 of them, and the one with about the lowest top is given, with a preference for the named bonds and for low ends. The screened hybrid HSE06 then relaxed that route's ends and band again. The values in the double range-separated hybrid HISS are single points on HSE06's structures. The values in r²SCAN+rVV10 and the GGA RPBE are single points on r²SCAN's structures. The periodic images of each stage's fitted dipole are removed by this study's own model of layered dielectrics. Every functional's start, top and end were solved with a search for lower electronic states. This is one step at one site of one model, and another mechanism can be lower. The energies have no vibrations, tunnelling or temperature.", "known_errors": "Against 10 measured activation energies of H₂'s reaction with dangling bonds and of the H's loss, with zero-point terms, HSE06 was 0.35 eV off on average (16% of their size). That missed our marks, but beat predicting no change between like cases. The others' mean misses were: HISS 0.36 eV (17%), r²SCAN 0.39 eV (18%). At the Si and Ge of a channel, its barriers counted from H₂ in the gas were on average 0.33 eV too low (21%), and its energies to free an H atom 0.48 eV too high (18%). Some of the measured barriers count from H₂ dissolved in the oxide, which could move that first error by 0.1 eV (6%) either way. Those are all in Si, SiGe, SiC or SiO₂, and no other material's, passivant's or step's energy was checked. In 162 cases drawn at random, a wider search from another seed found a top over 0.1 eV lower in r²SCAN for 11, by up to 1.05 eV (65% of its barrier). In 124 cases, VASP's r²SCAN barrier on the same structures differed by 0.01 eV on average (0.9%). A site alone was relaxed once from the clean stack's structure, with no search for lower forms. ", "conventions": "The reaction energy is the end's less the start's. Each is this route's own local minimum, with the reactants or the products side by side, and their lowest form can lie well under it. Atoms keep their numbers in the clean stack, but for added ones and the site's own H, which follow those, and z runs across the layers. Each near atom is given in one periodic image, so a bond may cross the cell's edge. An IAO charge is an atom's charge in our DFT code's intrinsic atomic orbitals.", "bonds_in_HSE06": {"broken": ["Ga5–Zn49", "H264–H265"], "formed": ["Ga5–H264", "Ga5–H265", "In19–H264", "Zn49–H265"]}, "barrier_eV": {"HSE06": 0.85, "HISS": 0.88, "r²SCAN": 0.8, "r²SCAN+rVV10": 0.81, "RPBE": 0.88}, "reverse_barrier_eV": {"HSE06": 1.41, "HISS": 1.66, "r²SCAN": 1.29, "r²SCAN+rVV10": 1.27, "RPBE": 0.98}, "reaction_energy_eV": {"HSE06": -0.56, "HISS": -0.78, "r²SCAN": -0.5, "r²SCAN+rVV10": -0.46, "RPBE": -0.1}, "eV over the neutral site alone and H₂ in the gas": {"start": {"HSE06": 0.96, "HISS": 0.93, "r²SCAN": 0.84, "r²SCAN+rVV10": 0.71, "RPBE": 1.29}, "top": {"HSE06": 1.81, "HISS": 1.81, "r²SCAN": 1.64, "r²SCAN+rVV10": 1.52, "RPBE": 2.17}, "end": {"HSE06": 0.4, "HISS": 0.15, "r²SCAN": 0.34, "r²SCAN+rVV10": 0.25, "RPBE": 1.19}}, "agreement_of_the_functionals": {"spread_of_the_barrier": "0.08 eV, or 9% of HSE06's barrier", "all_give_the_reaction_energy_one_sign": true}, "paths": {"HSE06": {"distance_along_it_angstrom": [0.0, 1.24, 2.41, 3.62, 4.68, 5.84, 6.89], "uncorrected_energy_eV": [0.0, 0.08, 0.14, 0.85, -0.23, -0.24, -0.56], "lengths_angstrom": {"Ga5–Zn49": [2.66, 2.63, 2.62, 2.86, 3.28, 3.24, 3.14], "Ga5–H264": [3.95, 3.62, 3.28, 2.78, 3.07, 2.24, 1.65], "Ga5–H265": [4.34, 3.35, 2.55, 1.84, 1.61, 1.65, 1.82], "In19–H264": [3.03, 2.76, 2.39, 2.1, 1.96, 1.92, 1.99], "Zn47–H264": [2.17, 2.16, 2.16, 1.91, 1.69, 2.0, 2.74], "Zn49–H264": [3.77, 3.5, 3.13, 2.8, 3.11, 2.92, 2.85], "Zn49–H265": [3.85, 2.84, 2.54, 2.09, 1.82, 1.74, 1.69], "H264–H265": [0.75, 0.75, 0.76, 1.07, 2.13, 2.18, 2.25]}}, "r²SCAN": {"distance_along_it_angstrom": [0.0, 1.07, 2.22, 3.42, 4.55, 5.68, 6.68], "uncorrected_energy_eV": [0.0, 0.07, 0.14, 0.8, -0.25, -0.21, -0.5], "lengths_angstrom": {"Ga5–Zn49": [2.63, 2.61, 2.6, 2.84, 3.28, 3.21, 3.12], "Ga5–H264": [3.82, 3.67, 3.27, 2.79, 3.04, 2.19, 1.65], "Ga5–H265": [4.22, 3.31, 2.54, 1.83, 1.61, 1.65, 1.8], "In19–H264": [2.95, 2.75, 2.4, 2.15, 1.95, 1.94, 1.99], "Zn47–H264": [2.15, 2.22, 2.16, 1.84, 1.68, 1.98, 2.73], "Zn49–H264": [3.68, 3.52, 3.12, 2.81, 3.09, 2.9, 2.86], "Zn49–H265": [3.74, 2.85, 2.53, 2.09, 1.78, 1.72, 1.68], "H264–H265": [0.75, 0.75, 0.76, 1.07, 2.18, 2.17, 2.24]}}}, "hydrogen's_vibrations_in_r²SCAN": {"moving_atoms_with_all_others_held": ["H264", "H265"], "harmonic_modes_per_cm": {"start": [351, 393, 512, 602, 843, 4294], "top": ["795i", 666, 873, 1005, 1138, 1205], "end": [671, 777, 872, 1061, 1467, 1701], "H₂ in the gas": [4437]}, "zero_point_energy_to_add_eV": {"barrier": {"H": -0.131, "D": -0.092}, "top_over_H₂_in_the_gas": {"H": 0.03, "D": 0.02}, "reverse_barrier": {"H": -0.103, "D": -0.073}, "reaction_energy": {"H": -0.028, "D": -0.02}}}, "rates": {"about": "Estimates as (kT/h) exp(−barrier/kT), with any zero-point term above, and with no entropy or tunnelling. They are for atoms that already lie as at that end, so the supply of a reactant isn't in them. A barrier under 0.15 eV has none, nor has a path with no top between its ends, or an end that is held or that lies over a dip. The isotope ratio is from the harmonic partition functions of the modes above. An error of 0.1 eV is a factor of 18 at 125 °C, and of 6 at 400 °C.", "forward at 125 °C": {"log10_per_second": {"HSE06": 3.8, "HISS": 3.4, "r²SCAN": 4.5, "r²SCAN+rVV10": 4.3, "RPBE": 3.4}, "spread_in_decades": 1.1, "rate_over_that_with_D_for_every_moving_H": 4.6}, "forward at 400 °C": {"log10_per_second": {"HSE06": 7.8, "HISS": 7.5, "r²SCAN": 8.1, "r²SCAN+rVV10": 8.1, "RPBE": 7.5}, "spread_in_decades": 0.6, "rate_over_that_with_D_for_every_moving_H": 2.9}, "reverse at 125 °C": {"log10_per_second": {"HSE06": -3.6, "HISS": -6.8, "r²SCAN": -2.1, "r²SCAN+rVV10": -1.9, "RPBE": 1.8}, "spread_in_decades": 8.6, "rate_over_that_with_D_for_every_moving_H": 2.5}, "reverse at 400 °C": {"log10_per_second": {"HSE06": 3.4, "HISS": 1.5, "r²SCAN": 4.3, "r²SCAN+rVV10": 4.4, "RPBE": 6.6}, "spread_in_decades": 5.1, "rate_over_that_with_D_for_every_moving_H": 1.8}}, "electrons_in_HSE06": {"gap of amorphous InGaZn₄O₇, eV": 2.47, "start": {"iao_charges": {"H264": 0.01, "H265": -0.01, "Ga5": 0.3, "Zn49": 1.39, "Zn47": 1.5, "In19": 1.08}, "localised orbitals over the valence edge of amorphous InGaZn₄O₇": [{"eV": 1.05, "spin": "both", "filling": 1.0, "largest_shares": {"Ga5": 0.27, "Zn49": 0.17, "O222": 0.09, "O204": 0.06}}]}, "top": {"iao_charges": {"H264": -0.28, "H265": -0.06, "Ga5": 0.47, "Zn49": 1.45, "Zn47": 1.48, "In19": 1.1}, "localised orbitals over the valence edge of amorphous InGaZn₄O₇": [{"eV": 1.53, "spin": "both", "filling": 1.0, "largest_shares": {"H264": 0.22, "Ga5": 0.14, "H265": 0.13, "Zn49": 0.08}}]}, "end": {"iao_charges": {"H264": -0.23, "H265": -0.4, "Ga5": 0.74, "Zn49": 1.49, "Zn47": 1.49, "In19": 1.11}, "localised orbitals over the valence edge of amorphous InGaZn₄O₇": [{"eV": 0.37, "spin": "both", "filling": 1.0, "largest_shares": {"H265": 0.25, "H264": 0.15, "Zn49": 0.05, "O73": 0.05}}]}}, "ends_in_HSE06": {"start": [{"atom": "H264", "bonds_angstrom": {"H265": 0.747}}, {"atom": "H265", "bonds_angstrom": {"H264": 0.747}}, {"atom": "Ga5", "bonds_angstrom": {"O73": 1.917, "O204": 1.917, "O222": 1.961, "Zn49": 2.662}, "bond_angles_degrees": [88.4, 91.2, 95.5, 107.5, 114.8, 148.3]}, {"atom": "Zn49", "bonds_angstrom": {"O123": 2.01, "O74": 2.044, "O86": 2.068, "Ga5": 2.662}, "bond_angles_degrees": [88.1, 95.8, 110.3, 115.3, 117.6, 121.4]}, {"atom": "Zn47", "bonds_angstrom": {"O67": 2.001, "O100": 2.01, "O124": 2.096, "O79": 2.128}, "bond_angles_degrees": [79.9, 93.3, 97.6, 105.0, 122.6, 151.3]}, {"atom": "In19", "bonds_angstrom": {"O118": 2.103, "O208": 2.109, "O87": 2.145, "O128": 2.218, "O123": 2.239}}], "end": [{"atom": "H264", "bonds_angstrom": {"Ga5": 1.652, "In19": 1.988}, "bond_angles_degrees": [141.9]}, {"atom": "H265", "bonds_angstrom": {"Zn49": 1.693, "Ga5": 1.821}, "bond_angles_degrees": [126.3]}, {"atom": "Ga5", "bonds_angstrom": {"H264": 1.652, "H265": 1.821, "O204": 1.879, "O222": 1.908, "O73": 1.92}}, {"atom": "Zn49", "bonds_angstrom": {"H265": 1.693, "O123": 1.955, "O86": 1.973, "O74": 1.987}, "bond_angles_degrees": [92.3, 95.8, 98.8, 113.8, 124.0, 125.7]}, {"atom": "Zn47", "bonds_angstrom": {"O67": 1.955, "O100": 1.956, "O124": 2.028, "O79": 2.269}, "bond_angles_degrees": [77.4, 93.8, 100.1, 101.2, 118.2, 156.7]}, {"atom": "In19", "bonds_angstrom": {"H264": 1.988, "O118": 2.11, "O208": 2.126, "O87": 2.147, "O128": 2.252, "O123": 2.312}}]}, "near_atoms_in_HSE06_angstrom": {"start": {"H265": [1.22, -0.99, 2.4], "H264": [0.89, -1.42, 1.89], "Ga5": [0.1, 0.27, -1.6], "Zn49": [-0.85, 1.63, 0.49], "Zn47": [2.2, -0.03, 0.88], "In19": [-1.91, -1.28, 0.73], "O123": [-1.68, 0.57, 1.99], "O100": [1.34, 1.29, 2.13], "O67": [2.13, -1.67, -0.26], "O204": [1.96, 0.58, -1.98], "O208": [-2.97, -0.56, -0.94], "O73": [-0.1, -1.19, -2.82], "O128": [-1.2, -2.79, -0.72], "Zn66": [0.8, -3.05, -0.69], "O118": [-0.85, -2.42, 2.14], "O222": [-0.94, 1.45, -2.76], "O74": [-2.29, 2.63, -0.55], "O79": [3.16, 1.77, 0.24], "O86": [-0.06, 3.46, 1.04], "In21": [-0.19, 1.12, 3.59], "Ga1": [2.52, 2.28, -1.48], "Zn65": [-1.06, 3.2, -1.94], "O221": [1.1, 3.59, -1.56], "Ga4": [2.48, 2.73, 1.83], "O124": [3.53, -0.89, 2.26], "O230": [0.28, -0.7, 4.42], "Zn40": [3.47, -2.55, 0.87], "Ga7": [-1.01, -1.88, 3.87], "Zn39": [0.36, -3.94, 2.12], "O87": [-3.73, -2.21, 1.37], "Zn41": [-0.98, 0.2, -4.39], "O138": [2.35, -3.63, 2.31], "Ga10": [-3.48, 3.74, 0.29], "In20": [3.12, -2.28, 3.84]}, "top, those over 0.1 Å from the start": {"H265": [0.0, 0.0, 0.0], "H264": [0.19, -0.75, 0.73], "Ga5": [0.11, 0.44, -1.78], "Zn49": [-0.96, 1.79, 0.5], "Zn47": [2.0, -0.2, 1.03], "In19": [-1.83, -1.32, 0.79], "O67": [2.28, -1.67, -0.34], "O208": [-2.85, -0.53, -0.91], "O118": [-0.79, -2.45, 2.22], "O222": [-0.98, 1.56, -2.88], "O124": [3.4, -0.9, 2.29], "O230": [0.36, -0.71, 4.34]}, "end, those over 0.1 Å from the start": {"H265": [0.21, 1.55, -0.46], "H264": [-0.27, -0.64, -0.34], "Ga5": [0.13, 0.21, -1.69], "Zn49": [-0.98, 1.93, 0.68], "Zn47": [2.05, -0.12, 1.02], "O67": [2.06, -1.71, -0.12], "O73": [-0.12, -1.22, -2.95], "O128": [-1.27, -2.88, -0.78], "O118": [-0.6, -2.23, 2.12], "O222": [-0.99, 1.37, -2.71], "O86": [-0.11, 3.64, 1.13], "O124": [3.42, -0.87, 2.31], "Zn39": [0.44, -3.87, 2.11], "O87": [-3.63, -2.24, 1.4]}}, "other_routes_in_r²SCAN": ["Its top lies 0.17 eV over the given one's."], "run_times": ["r²SCAN relaxation in our DFT code (263 atoms): 108 s on 16 vCPUs (AMD EPYC).", "r²SCAN single point with a search for lower states in our DFT code, 5 runs (262 to 264 atoms): 173 to 384 s each on 32 vCPUs (AMD EPYC, Intel Xeon).", "sketches of the reaction's routes from a model of springs: 5 s on 2 vCPUs (AMD EPYC).", "searches for saddles and their ends with a learned potential, and not DFT (264 atoms): 95 s on one shared H100.", "r²SCAN single point in our DFT code, 3 runs (264 atoms): 70 to 85 s each on 16 vCPUs (AMD EPYC, Intel Xeon).", "r²SCAN relaxation of a reaction's end in our DFT code, 7 runs (262 to 264 atoms): 154 to 454 s each on 16 vCPUs (AMD EPYC, Intel Xeon).", "r²SCAN elastic band in our DFT code, 2 runs (264 atoms): 1,074 to 1,707 s each on 32 vCPUs (Intel Xeon).", "HSE06 relaxation in our DFT code (263 atoms): 42 s on one H200.", "HSE06 single point with a search for lower states in our DFT code (263 atoms): 1,211 s on 32 vCPUs (AMD EPYC).", "HSE06 relaxation of a reaction's end in our DFT code, 3 runs (262 to 264 atoms): 22 to 23 s each on one H200.", "HSE06 elastic band in our DFT code (264 atoms): 171 s on one H200.", "HSE06 single point with a search for lower states in our DFT code, 4 runs (262 to 264 atoms): 59 to 66 s each on one H200.", "HISS single point with a search for lower states in our DFT code, 4 runs (262 to 264 atoms): 81 to 90 s each on one H200.", "HISS single point with a search for lower states in our DFT code (263 atoms): 1,617 s on 32 vCPUs (AMD EPYC).", "RPBE single point with a search for lower states in our DFT code, 5 runs (262 to 264 atoms): 91 to 235 s each on 32 vCPUs (AMD EPYC, Intel Xeon).", "r²SCAN+rVV10 single point with a search for lower states in our DFT code, 5 runs (262 to 264 atoms): 106 to 254 s each on 32 vCPUs (AMD EPYC, Intel Xeon).", "r²SCAN displacements of hydrogen in our DFT code, 3 runs (264 atoms): 472 to 524 s each on 16 vCPUs (AMD EPYC)."]}